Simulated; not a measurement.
{"formula": "RbKUF6", "space_group": "P-31c", "property": "band gap", "method": {"name": "HSE06, without phonons or spin–orbit coupling", "program": "dft", "known_error": "We have no test on such magnets, and in our tests on four magnetic dioxides of actinides HSE06 missed the measured gap by 0.3 eV on average."}, "notes": ["Spin–orbit coupling, which is left out, splits a partly filled f shell, and may change this gap markedly.", "The remaining notes are on the crystal's structure and ground state.", "The ground state's moments on uranium are the spins alone, without the orbital moments that spin–orbit coupling brings. The real moments on uranium, and their order, may be quite different, or they may vanish.", "r²SCAN+U can choose the wrong magnetic order, or give one to a crystal that really has none."], "caution": "Some of these results are doubtful; see the notes after them.", "structure": {"cell": {"a": 6.678, "c": 10.262}, "sites": [["Rb", "2b", 0, 0, 0], ["K", "2c", "1/3", "2/3", 0.25], ["U", "2d", "2/3", "1/3", 0.25], ["F", "12i", 0.0514, 0.3906, 0.6379]], "relaxed_in": "r²SCAN+U (U = 1 eV on uranium)", "starting_structure": "a calculated one from the Alexandria database"}, "values": {"band_gap_eV": 3.64, "gap_type": "direct", "valence_top_at": "Γ", "conduction_bottom_at": "Γ", "least_direct_gap_eV": 3.64, "band_gap_with_spin_orbit_eV": null, "sizes_of_the_largest_moments_within_atomic_spheres_μB": {"U": 1.66}}, "ground_state": {"method": "r²SCAN+U", "program": "dft", "energy_above_hull_meV_per_atom": 93, "band_gap_eV": 2.25, "band_gap_with_spin_orbit_eV": 2.09, "magnetic_order": "ferromagnetic", "kind_of_order_is_decided_in_this_method": false}, "notes_on_the_results": {"notes": ["Both edges belong to the majority spin.", "HSE06's state is the lower of two that were found with the d or f orbitals filled differently, by 38 meV per atom.", "HSE06 with spin–orbit coupling isn't set up here for magnets. The change that the coupling makes in r²SCAN+U would leave a gap of 3.47 eV, but what it does to this partly filled shell there needn't hold in HSE06.", "The remaining notes are on the crystal's structure and ground state.", "The magnetic order is undecided, since the lowest states are too close to rank with confidence.", "An order of the f orbitals strains the crystal by up to 0.9% and shifts atoms by up to 0.03 Å, which is averaged out in the structure that is given."]}, "run_times": {"this_property": ["HSE06 single point with band energies, 2 runs (18 atoms, 18 k-points, bands at 4 k-points, spin-polarised): 5.8 to 20 min each on 16 vCPUs (Intel Xeon).", "PBEsol+U single point, 2 runs (18 atoms, 12 k-points, spin-polarised): 26 to 34 s each on 4 vCPUs (Intel Xeon).", "PBEsol+U search for the lowest filling of the orbitals (18 atoms, 12 k-points, spin-polarised, light settings): 3.2 min on 4 vCPUs (Intel Xeon).", "Together these used 7.2 vCPU-hours."]}}